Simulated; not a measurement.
{"formula": "NiAl3", "space_group": "Pnma", "property": "phonon-limited electrical resistivity", "method": {"name": "Harmonic phonons and their coupling to the electrons by linear response in r²SCAN, without spin–orbit coupling, and then the Boltzmann equation, whose result our own script scales to the converged plasma energy", "program": "dft", "known_error": "In our tests it gave 0.35 to 1.6 times the measured resistivities of 37 compounds, and typically 0.85 times."}, "notes": ["The mesh of phonons stands for a supercell 12 Å wide. The electrons' smearing of 0.4 eV, with which the phonons were calculated, can hide a weak charge-density wave. For the sums over the Fermi surface, the phonons and their coupling were interpolated onto a much denser mesh.", "The resistivity that is given without an axis is the inverse of the conductivity's mean over directions, the mean free path is a mean too, and the plasma energy a root mean square.", "The mean free path isn't scaled to the converged plasma energy, and its convergence with the mesh for the Fermi surface wasn't checked. With an eighth of the points on the mesh for the Fermi surface, the resistivity comes out within 1%, and the wire's differs by under 1%. The full mesh's density of states is within 3% of the converged one. The phonons' own mesh wasn't refined. At q = (0, 0.5, 0), q = (0, 0.5, 0.5), q = (0.5, 0.5, 0) and q = (0.5, 0.5, 0.5) in the reciprocal axes of the cell that is given, where a distortion would double the primitive cell, the phonons are merely interpolated, so an instability there could be missed.", "In our tests on 20 superconductors, λ in r²SCAN was typically 1.5 times the value inferred from experiment."], "values": {"resistivity_300K_microohm_cm": 14, "resistivity_by_axis_300K_microohm_cm": {"a": 15, "b": 12, "c": 15}, "resistivity_rise_300K_percent_per_K": 0.39, "resistivity_77K_microohm_cm": 1.5, "resistivity_of_8nm_wire_along_best_of_three_axes_300K_microohm_cm": 27, "current_weighted_mean_free_path_300K_nm": 13, "drude_lifetime_300K_fs": 14, "electronic_thermal_conductivity_by_wiedemann_franz_300K_W_per_m_K": 53, "plasma_energy_eV": 5.0, "plasma_energy_by_axis_eV": {"a": 4.7, "b": 5.4, "c": 4.8}, "root_mean_square_fermi_speed_1e6_m_per_s": 0.7, "states_of_both_spins_at_fermi_level_per_eV_per_atom": 0.27, "electron_phonon_coupling_lambda": 0.32, "transport_electron_phonon_coupling": 0.32, "phonon_energy_below_which_half_of_the_transport_coupling_lies_meV": 24, "phonon_energy_below_which_half_of_the_resistivity_at_77K_lies_meV": 19}, "measured": ["Measured: resistivity 28.8 μΩ cm (298 K, printed as conductivity).", "Measured: resistivity 28.8 μΩ cm."], "structure": {"cell": {"a": 6.587, "b": 7.305, "c": 4.761}, "sites": [["Ni", "4c", 0.1296, 0.25, 0.0558], ["Al", "4c", 0.4902, 0.25, 0.916], ["Al", "8d", 0.1707, 0.5568, 0.8657]], "relaxed_in": "r²SCAN", "starting_structure": "a calculated one from the Materials Project"}, "ground_state": {"method": "r²SCAN", "program": "dft", "energy_above_hull_meV_per_atom": 0, "magnetic_order": "none"}, "notes_on_the_results": {"notes": ["In μΩ cm, the resistivity is 1207 times the transport coupling, λ_tr, over the square of the plasma energy in eV, times 0.91 for how fully 300 K excites the phonons, and times 0.96 for the rest: the current favours the states that scatter least, and the bands change within kT of the Fermi level. The rise with temperature and the value at 77 K are by Ziman's formula, which at 77 K lay 10 to 80% above the full Boltzmann equation in our tests.", "The wire is a square one along b, the best of three directions at right angles, whose walls scatter every electron diffusely. Wires in other directions may differ: in our two tests on cubic metals, they gave up to 7% more in NiAl, and about twice as much in ReO₃."]}, "run_times": {"this_property": ["r²SCAN single point, 2 runs (16 atoms): 10 s (48 k-points) and 15 s (400 k-points) on 4 vCPUs.", "r²SCAN relaxation (16 atoms, 180 k-points, 2 steps): 10 s on 4 vCPUs (Intel Xeon 6975P-C).", "r²SCAN DFPT electron–phonon coupling with its ground state, Boltzmann resistivity and Eliashberg equations (16 atoms, 216 k-points, 8-point q-mesh, 4,096-point fine k- and q-mesh): 68 min on 60 vCPUs (Intel Xeon).", "Together these used 68 vCPU-hours."]}}